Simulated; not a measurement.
{"formula": "Y11Mg9Co4", "space_group": "Cmmm", "property": "altermagnetism and spin splitting", "method": {"name": "r²SCAN", "program": "dft", "known_error": "Its classing of a given order agreed with a second analysis for all 137 antiferromagnets in our tests, so it is as sure as the calculated order and structure."}, "notes": ["The remaining notes are on the crystal's structure and ground state.", "r²SCAN puts the magnetic metals Cr, Fe and Co too low in energy beside many of their compounds, so one that has been made can seem unstable, most of all where that element is among its competing phases.", "r²SCAN can give a metal moments that are too large, or that the real one lacks, and can choose the wrong order."], "caution": "The crystal's structure or ground state is in some doubt; see the notes after the results.", "structure": {"cell": {"a": 14.651, "b": 22.103, "c": 3.678}, "sites": [["Y", "2a", 0, 0, 0], ["Y", "4g", 0.3023, 0, 0], ["Y", "4i", 0, 0.1582, 0], ["Y", "4i", 0, 0.3644, 0], ["Y", "8p", 0.2422, 0.3374, 0], ["Mg", "2c", 0.5, 0, 0.5], ["Mg", "8q", 0.1104, 0.255, 0.5], ["Mg", "8q", 0.1436, 0.0727, 0.5], ["Co", "8q", 0.1363, 0.4077, 0.5]], "relaxed_in": "r²SCAN", "starting_structure": "a calculated one from the Alexandria database"}, "values": {"is_altermagnet": false, "largest_spin_moment_within_a_sphere_μB": 1.51, "best_other_order_less_best_altermagnet_meV_per_magnetic_atom": -117}, "ground_state": {"method": "r²SCAN", "program": "dft", "energy_above_hull_meV_per_atom": 19, "magnetic_order": "antiferromagnetic", "kind_of_order_is_decided_in_this_method": false}, "notes_on_the_results": {"notes": ["In the calculated order, spins are parallel out to 7.36 Å, and opposed in all of the Co–Co pairs at 7.73 Å and in none at 8.37 Å. The real crystal's pattern can be another.", "It isn't an altermagnet, since a translation takes one spin's atoms to the other's, which makes the two spins' bands the same at every k-point. Of the orders that were searched, the best altermagnet lies 117 meV per Co higher. That compares the best order of each sort on the structure and k-points of the search's rougher runs, and so leaves out what each gains by relaxing.", "The remaining notes are on the crystal's structure and ground state.", "The magnetic order is undecided, since the lowest states are too close to rank with confidence."]}}